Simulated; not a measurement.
{"formula": "NaCdSbS3", "space_group": "C2/c", "property": "band gap under pressure", "method": {"name": "r²SCAN, from cells of slightly less and more volume with the shape and atoms relaxed, at 0 K", "program": "dft", "known_error": "In our tests of r²SCAN on nine mostly stiff crystals without moments, the gap's dE/d ln V was on average 1.0 eV from the measured one and its dE/dP 7 meV per GPa, though a soft crystal's error per GPa can be many times that."}, "notes": ["The slopes leave out spin–orbit coupling, which can change them.", "The remaining notes are on the crystal's structure and ground state.", "The gap in r²SCAN is typically 20 to 30% too narrow, by our tests."], "values": {"gap_slope_with_pressure_meV_per_GPa": -212, "gap_slope_with_log_volume_eV": 4.74, "least_direct_gap_slope_with_log_volume_eV": 6.51, "hydrostatic_bulk_modulus_GPa": 22.4}, "structure": {"cell": {"a": 8.21, "b": 8.263, "c": 17.132, "beta": 103.1}, "sites": [["Na", "8f", 0.1621, 0.1498, 0.0792], ["Cd", "4e", 0, 0.3789, 0.25], ["Cd", "4e", 0, 0.8721, 0.25], ["Sb", "8f", 0.1791, 0.3761, 0.5949], ["S", "8f", 0.0492, 0.4354, 0.4009], ["S", "8f", 0.0974, 0.0743, 0.9032], ["S", "8f", 0.2493, 0.3317, 0.742]], "relaxed_in": "r²SCAN", "starting_structure": "a calculated one from the Materials Project"}, "ground_state": {"method": "r²SCAN", "program": "dft", "energy_above_hull_meV_per_atom": 10, "band_gap_eV": 1.92, "band_gap_with_spin_orbit_eV": 1.92, "magnetic_order": "none"}, "notes_on_the_results": {"notes": ["With 2% less and more volume (steps of 0.02 in ln V), and the shape and atoms relaxed, the pressure changes by +0.48 and −0.41 GPa, which is a bulk modulus of 22.4 GPa. Each 1% of volume changes a by 0.30%, b by 0.53% and c by 0.18%, and the angles too.", "The r²SCAN gap changes by −98 meV when squeezed and by +91 meV when stretched, so dE/d ln V is 4.74 eV and dE/dP is −211.9 meV per GPa.", "The least direct gap changes by −133 meV when squeezed and by +127 meV when stretched, so its dE/d ln V is 6.51 eV and its dE/dP is −291.3 meV per GPa."]}, "run_times": {"this_property": ["r²SCAN relaxation in a fixed cell, 7 runs (24 atoms, 75 k-points): from 17 s (1 step) to 81 s (5 steps) on 16 vCPUs, summing to 4.8 min.", "r²SCAN single point with band energies, 3 runs (24 atoms, 18 k-points, bands at 43 k-points): 13 to 32 s each on 16 vCPUs (Intel Xeon), summing to 61 s.", "Together these used 93 vCPU-minutes."]}}